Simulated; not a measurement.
{"formula": "Ca2Rh5AlP2", "space_group": "P4/mbm", "property": "orbital make-up of the electronic states", "method": {"name": "r²SCAN, with Löwdin's projections of the states", "program": "our DFT code", "known_error": "In our tests on 61 crystals, our DFT code and VASP agreed within 0.05 eV on a centre and 1 point on a share nine times in ten, but another choice of orbitals often changes a share by 10 to 60% of itself, and typically moves a centre by 0.1 eV, or by 0.3 for an early metal's d and 0.7 for a metal's p."}, "notes": ["Our DFT code projects the states on free atoms' orbitals, made orthogonal by Löwdin's method, and our own script averages over energy, so counts and shares are approximate.", "A shell's centre is the mean energy of the middle 80% of its filled states, over all its element's atoms, and its marks are the means around their 10% and 90% points. Its count includes its share of the bonds, so a formally empty shell has one too.", "Energies are from the Fermi level, and states are counted down to −12 eV, or −17 for Al 3p and P 3p. A shell may have gaps between its marks, so its centre is a mean and needn't be a level. Weight in a distant band can pull a mark far out, and the centre too.", "Densities of states are of both spins, and are converged to about 5%, except beside narrow peaks and in dips. Those at the Fermi level are averaged over about 0.1 eV, so beside a steep edge they take in its tail.", "The rest of the states lies in shells that aren't named, such as most elements' outer s, or in no orbital, as between the atoms. Most metals' empty p shells aren't projected on, so their neighbours' counts and shares take in part of that weight.", "The empty d shell of Ca is projected on for the shares, and not for the counts.", "The d shell of Ca is wide enough to take in part of the neighbours' states, so its weight at the Fermi level can be too high."], "values": {"filled_shells": {"Rh 4d": {"electrons_per_atom": 8.4, "centre_eV": -3.01, "lower_mark_eV": -5.4, "upper_mark_eV": -1.5}, "Al 3p": {"electrons_per_atom": 2.3, "centre_eV": -3.12, "lower_mark_eV": -5.7, "upper_mark_eV": -0.9}, "P 3p": {"electrons_per_atom": 3.5, "centre_eV": -5.66, "lower_mark_eV": -7.3, "upper_mark_eV": -2.0}}, "states_at_the_fermi_level_per_eV_per_atom": 0.25, "mean_states_per_eV_per_atom_in_ranges_from_the_fermi_level": {"−1.5 to 0 eV": 0.37, "−0.3 to 0 eV": 0.27, "0 to 0.3 eV": 0.29, "0 to 1.5 eV": 0.5}, "shares_at_the_fermi_level_percent": {"Rh 4d": 59, "P 3p": 13, "Al 3p": 8, "Ca 3d": 5, "the rest": 14}, "states_at_the_fermi_level_per_eV_per_atom_of_its_element": {"Ca 3d": 0.068, "Rh 4d": 0.3, "Al 3p": 0.21, "P 3p": 0.17}}, "structure": {"cell": {"a": 9.686, "c": 3.335}, "sites": [["Ca", "4g", 0.1737, 0.6737, 0], ["Rh", "2c", 0, 0.5, 0.5], ["Rh", "8j", 0.0697, 0.2146, 0.5], ["Al", "2a", 0, 0, 0], ["P", "4g", 0.374, 0.874, 0]], "relaxed_in": "r²SCAN", "starting_structure": "a calculated one from the Alexandria database"}, "ground_state": {"method": "r²SCAN", "program": "our DFT code", "energy_above_hull_meV_per_atom": 75, "magnetic_order": "none"}, "notes_on_the_results": {"notes": ["Within 1.5 eV of the Fermi level the density of states, per eV and atom and averaged over about 0.1 eV, is highest (0.77) at the lower end of that range. Within 1.5 eV of the Fermi level it is lowest (0.25) at the Fermi level."]}, "run_times": {"this_property": ["Our DFT code, r²SCAN single point with density of states, 2 runs (20 atoms, 176 k-points, 980-point k-mesh for the density of states): 65 s each on 16 vCPUs (Intel Xeon).", "Of these, the runs added for the analysis of the shells (methods run: r²SCAN) used 17 vCPU-minutes.", "Of these, the runs added for the analysis of the Fermi level (methods run: r²SCAN) used 17 vCPU-minutes.", "A calculation may also rest on runs that weren't added for it."]}}